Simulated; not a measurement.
{"material": "amorphous Si₅₁Ca₄₉ oxynitride with 39% N", "family": "silicate glasses and oxynitrides", "design": {"base": "Si", "second": "Ca", "second_percent": 49, "third": null, "third_percent": 0, "fourth": null, "fourth_percent": 0, "nitrogen": 39}, "nominal_atomic_percent": {"Ca": 21.65, "N": 21.77, "O": 34.05, "Si": 22.53}, "method": "One cell of this glass, which learned potentials quenched from the melt and DFT then relaxed. One cell's values scatter about the glass's. Springs kept the hot anions from pairing. So fast a quench leaves more disorder than a real glass has, and the composition may really crystallise or unmix. VASP then calculated the cells in r²SCAN+rVV10 at one k-point, without spin. A cell counts as relaxed if no force is over 0.15 eV/Å. A learned potential proposes how the ions follow a strain or a field, and directions in which it slides are pinned. That can leave one cell's modulus a fifth too high. The moduli are Voigt's averages, an upper bound. Neighbours are counted within 1.32 times the cation's usual distance to its three nearest anions, and their means are over the cations. The mean bond length averages each kind of bond's median. The formation energy is from the elements' crystals and molecules, whose runs had their own cutoff and k-meshes, with no correction. The electrons' responses are plain r²SCAN's. The spectrum is of independent electrons on a finer mesh, with the empty bands raised by HSE06's shift. Tauc's line is fitted where α is 30,000 to 200,000 per cm, and no gap is given where it ends well below the cells' lowest transitions. The index is at 633 nm, from ε∞ in a finite field, with that spectrum's dispersion.", "check_against_measurements": {"summary": "Against measurements on dense films and bulk glasses of oxides and oxynitrides, this method's mean error, and its root-mean-square error in a change, were: density 1% low and 5% (45 cases); Young's modulus 18% low and 21% (29 cases); index 1% high and 3% (34 cases); dielectric constant κ 3% low and 37% (76 cases); Tauc gap 13% low and 23% (31 cases, and 1 with no value). Over amorphous materials of all sorts, they were 1% high and 2% for 50 bond lengths, and 1% high and 13% for 53 coordination numbers. No formation energy or thermal conductivity was compared.", "properties": {"density": {"bar": "met", "least_change_taken_as_resolved": "12%"}, "Young's modulus": {"bar": "missed, with an error in a change of 21% (23% among films), against a bar of 11% and 64% for predicting no change", "least_change_taken_as_resolved": "26%"}, "refractive index": {"bar": "missed, with an error in a change of 4.1% among films, against a bar of 3.5% and 19% for predicting no change", "least_change_taken_as_resolved": "7%"}, "dielectric constant κ": {"bar": "missed, with an error in a change of 37% (45% among films), against a bar of 15% and 90% for predicting no change", "least_change_taken_as_resolved": "45%"}, "Tauc gap": {"bar": "missed, with an error in a change of 23%, against a bar of 9% and 39% for predicting no change", "least_change_taken_as_resolved": "26%"}, "mean bond length": {"bar": "missed, with an error in a change of 2.7% among films, against a bar of 2% and 22% for predicting no change", "least_change_taken_as_resolved": "4%"}, "mean coordination number": {"bar": "missed, with an error in a change of 13% (15% among films), against a bar of 10% and 69% for predicting no change", "least_change_taken_as_resolved": "17%"}}}, "atoms_in_the_cell": {"Ca": 22, "N": 22, "O": 33, "Si": 22}, "density_g_per_cm3": 2.973, "youngs_modulus_gpa": 111.999, "mean_coordination": 5.068, "mean_bond_length_angstrom": 2.143, "formation_energy_ev_per_atom": -2.446, "static_dielectric_constant": 12.019, "refractive_index": 1.844, "tauc_gap_ev": 4.286, "bulk_modulus_gpa": 85.443, "shear_modulus_gpa": 43.697, "electronic_dielectric_constant": 3.307, "hse06_gap_between_levels_at_gamma_ev": 3.58, "failures": [], "structure_from_the_learned_potential": {"cubic_cell_side_angstrom": 10.933, "positions_angstrom": {"Ca": [[6.0, 0.14, 0.939], [9.171, 9.929, 4.198], [0.332, 1.417, 6.538], [4.709, 5.561, 8.437], [3.591, 8.615, 6.824], [1.759, 7.509, 3.068], [5.076, 3.148, 3.396], [8.53, 10.098, 8.295], [7.156, 7.263, 6.201], [10.815, 2.303, 3.832], [10.819, 10.553, 0.93], [10.411, 4.806, 9.898], [5.09, 8.933, 3.334], [6.604, 5.285, 0.698], [2.951, 0.344, 1.636], [0.853, 9.506, 8.881], [5.788, 2.523, 6.999], [3.489, 1.049, 9.009], [3.721, 8.184, 10.668], [10.664, 4.87, 6.064], [9.748, 5.638, 2.807], [7.614, 2.41, 9.842]], "N": [[10.201, 2.234, 10.422], [4.02, 1.883, 5.443], [6.869, 3.343, 5.135], [10.277, 7.09, 1.079], [1.181, 4.859, 8.38], [8.077, 7.292, 9.015], [2.98, 3.859, 10.373], [0.337, 8.662, 4.494], [1.458, 9.834, 6.542], [6.359, 9.399, 7.271], [1.202, 6.943, 6.628], [7.549, 4.339, 2.683], [9.889, 8.498, 7.185], [6.602, 9.603, 10.006], [9.598, 2.752, 5.754], [7.52, 0.677, 5.94], [3.538, 3.49, 7.558], [0.273, 7.176, 9.37], [3.617, 4.661, 4.815], [1.576, 3.255, 5.128], [2.648, 10.526, 3.921], [2.104, 6.369, 0.709]], "O": [[8.364, 1.697, 3.52], [9.147, 9.474, 2.015], [4.791, 0.887, 3.037], [7.092, 9.108, 4.709], [1.413, 2.267, 8.549], [6.795, 5.187, 7.614], [8.149, 4.651, 9.919], [2.556, 4.09, 2.386], [5.637, 3.564, 9.747], [2.942, 7.133, 8.707], [6.053, 5.863, 4.335], [1.41, 0.396, 10.2], [4.078, 9.851, 8.804], [7.638, 7.681, 0.717], [4.936, 10.325, 5.249], [5.675, 6.91, 10.164], [4.919, 3.994, 1.282], [4.781, 6.718, 6.39], [9.56, 9.273, 10.415], [0.861, 5.479, 3.784], [10.403, 0.482, 8.427], [5.901, 0.867, 8.667], [9.453, 5.716, 7.882], [4.408, 9.547, 1.351], [7.431, 2.036, 1.063], [1.397, 8.859, 0.349], [0.669, 4.129, 0.734], [0.081, 0.32, 4.58], [3.813, 7.241, 3.982], [9.715, 3.237, 1.969], [8.596, 5.72, 4.824], [4.325, 1.584, 0.15], [0.78, 1.573, 1.759]], "Si": [[9.16, 8.369, 0.82], [2.307, 3.721, 8.707], [10.881, 2.676, 0.945], [2.224, 4.702, 0.837], [0.777, 7.336, 0.184], [0.433, 8.373, 6.202], [6.542, 10.241, 5.807], [4.529, 3.201, 10.877], [7.348, 4.76, 4.355], [5.714, 10.142, 8.656], [3.989, 0.529, 4.45], [9.73, 7.352, 8.403], [7.936, 5.593, 8.617], [4.51, 6.114, 4.917], [1.519, 6.498, 8.207], [0.333, 1.377, 9.458], [6.926, 7.969, 10.153], [8.132, 2.143, 5.239], [8.122, 2.791, 2.307], [1.26, 10.126, 4.815], [2.092, 4.436, 3.975], [3.143, 3.252, 5.875]]}}, "structure_relaxed_by_dft": {"cubic_cell_side_angstrom": 10.927, "positions_angstrom": {"Ca": [[6.003, 0.133, 0.941], [9.158, 9.944, 4.197], [0.341, 1.418, 6.542], [4.708, 5.555, 8.434], [3.577, 8.607, 6.828], [1.752, 7.524, 3.043], [5.07, 3.134, 3.391], [8.522, 10.109, 8.282], [7.141, 7.257, 6.192], [10.795, 2.304, 3.834], [10.837, 10.53, 0.946], [10.41, 4.808, 9.878], [5.079, 8.936, 3.333], [6.602, 5.269, 0.693], [2.954, 0.327, 1.607], [0.857, 9.501, 8.882], [5.774, 2.501, 6.991], [3.485, 1.032, 9.003], [3.727, 8.175, 10.653], [10.673, 4.882, 6.068], [9.736, 5.638, 2.805], [7.618, 2.412, 9.825]], "N": [[10.195, 2.237, 10.412], [4.01, 1.878, 5.43], [6.86, 3.339, 5.136], [10.286, 7.105, 1.094], [1.187, 4.85, 8.367], [8.075, 7.298, 9.014], [2.987, 3.858, 10.362], [0.331, 8.662, 4.491], [1.463, 9.836, 6.537], [6.36, 9.383, 7.266], [1.188, 6.949, 6.631], [7.539, 4.339, 2.695], [9.884, 8.515, 7.187], [6.596, 9.597, 10.004], [9.586, 2.748, 5.779], [7.502, 0.673, 5.929], [3.543, 3.475, 7.554], [0.277, 7.165, 9.369], [3.612, 4.658, 4.819], [1.564, 3.258, 5.129], [2.642, 10.509, 3.901], [2.11, 6.365, 0.713]], "O": [[8.376, 1.71, 3.528], [9.132, 9.487, 2.017], [4.798, 0.868, 3.032], [7.078, 9.105, 4.694], [1.42, 2.255, 8.543], [6.786, 5.219, 7.598], [8.148, 4.65, 9.909], [2.557, 4.082, 2.387], [5.646, 3.562, 9.741], [2.942, 7.128, 8.697], [6.05, 5.87, 4.344], [1.417, 0.392, 10.206], [4.074, 9.831, 8.799], [7.64, 7.672, 0.722], [4.915, 10.31, 5.257], [5.68, 6.897, 10.153], [4.918, 3.991, 1.287], [4.767, 6.719, 6.392], [9.566, 9.265, 10.408], [0.862, 5.491, 3.782], [10.416, 0.468, 8.421], [5.887, 0.855, 8.651], [9.449, 5.728, 7.877], [4.413, 9.527, 1.343], [7.423, 2.047, 1.062], [1.416, 8.854, 0.344], [0.673, 4.129, 0.728], [0.082, 0.33, 4.586], [3.799, 7.236, 3.974], [9.707, 3.24, 1.961], [8.59, 5.721, 4.834], [4.331, 1.576, 0.145], [0.781, 1.575, 1.764]], "Si": [[9.161, 8.367, 0.83], [2.311, 3.712, 8.701], [10.876, 2.679, 0.943], [2.233, 4.697, 0.836], [0.785, 7.328, 0.183], [0.425, 8.378, 6.199], [6.526, 10.228, 5.804], [4.53, 3.196, 10.869], [7.337, 4.763, 4.361], [5.711, 10.121, 8.652], [3.977, 0.522, 4.444], [9.727, 7.367, 8.406], [7.93, 5.605, 8.611], [4.5, 6.112, 4.916], [1.515, 6.492, 8.203], [0.338, 1.372, 9.458], [6.929, 7.967, 10.154], [8.115, 2.142, 5.245], [8.118, 2.799, 2.309], [1.26, 10.121, 4.812], [2.09, 4.437, 3.973], [3.136, 3.248, 5.874]]}}, "run_times": ["melt and quench on the learned potential PET-MAD-S 1.6 (with VASP's single points, to correct its pressure), 6 runs (99 to 102 atoms): 7,090 to 7,543 s each on 4 vCPUs (AMD EPYC).", "r²SCAN+rVV10 relaxation in VASP, 6 runs (99 to 102 atoms): 293 to 1,374 s each on 16 vCPUs (AMD EPYC, Intel Xeon).", "r²SCAN response to a field in VASP, 4 runs (99 to 102 atoms): 1,047 to 1,591 s each on 16 vCPUs (AMD EPYC, Intel Xeon).", "r²SCAN+rVV10 force constants in VASP, 4 runs (99 to 102 atoms): 675 to 1,406 s each on 16 vCPUs (AMD EPYC).", "r²SCAN+rVV10 elastic constants in VASP, 3 runs (99 to 102 atoms): 893 to 1,222 s each on 16 vCPUs (AMD EPYC, Intel Xeon).", "HSE06 levels in VASP, 4 runs (99 to 102 atoms): 169 to 337 s each on 16 vCPUs (AMD EPYC, Intel Xeon).", "r²SCAN optical spectrum in VASP, 4 runs (99 to 102 atoms): 598 to 802 s each on 16 vCPUs (AMD EPYC, Intel Xeon).", "r²SCAN+rVV10 elastic constants in VASP, with no result, 3 runs: 1,051 to 1,440 s each on 16 vCPUs (AMD EPYC, Intel Xeon)."]}